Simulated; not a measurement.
{"formula": "BaLuCo4O7", "space_group": "Pna2_1", "property": "relaxed structure and formation energy", "method": {"name": "r²SCAN+U (U = 2.3 eV on Co)", "program": "dft", "known_error": "On oxides and halides with a U in our tests, it missed measured formation enthalpies by 0.03 eV per atom and volumes by 1% on average. Its competing phases and elements may have used any of our builds. Put on one zero, their energies agreed within 0.13 meV per atom in nine of ten, but about one magnetic run in fifty ended in another state."}, "notes": ["A learned potential took the relaxation's first steps, and DFT finished it. No distortion of lower symmetry was looked for, except any that an order of spins or orbitals brings, so the crystal may be unstable against one.", "The hull is built from a list of measured and predicted phases of these elements, in the same method. Most of those were relaxed by a learned potential and then loosely by DFT, which in a few left the potential's cell as it was.", "The energies of the metals with a U, and of O₂, F₂ and Cl₂, each have a shift that is fitted to measured formation enthalpies.", "A label such as Co1 counts that element's sites, in the structure's order.", "The formation energy is relative to bcc Ba, hcp Lu (ferromagnetic in r²SCAN, unlike the real metal; the moments lower that metal by about 25 meV per Lu atom), Co's fitted energy and O₂'s fitted energy.", "In our tests on oxides, the gap in r²SCAN with a U missed measured ones by 0.5 eV on average, and was about as often too wide as too narrow.", "r²SCAN+U can choose the wrong magnetic order, or give one to a crystal that really has none."], "caution": "Some of these results are doubtful; see the notes after them.", "values": {"formation_energy_eV_per_atom": -2.046, "energy_above_hull_meV_per_atom": 0, "band_gap_eV": 0.91, "gap_is_direct": false, "least_direct_gap_eV": 0.95, "density_g_per_cm3": 6.31, "volume_Å3_per_atom": 13.37, "magnetic_order": "ferrimagnetic", "kind_of_order_is_decided_in_this_method": true, "net_moment_μB_per_formula_unit": 1.0, "dimensions_of_bonding": 3, "is_polar": true, "nearest_neighbours_Å": {"Co–O": 1.84, "Lu–O": 2.19, "Ba–O": 2.77}, "neighbours": {"Ba": "12 O at 2.77 to 3.49 Å [BaO₁₂ anticuboctahedron]", "Lu": "6 O at 2.19 to 2.26 Å [LuO₆ octahedron, angles 82 to 100°]", "Co1, Co3 and Co4": "4 O at 1.93 to 1.99 Å [CoO₄ tetrahedron, angles 105 to 115°]", "Co2": "4 O (2 at 1.84, 1 at 1.89 and 1 at 1.91 Å) [CoO₄ tetrahedron, angles 103 to 124°]", "O1": "4 Co (1 at 1.91, 2 at 1.98 and 1 at 1.99 Å)", "O2": "2 Co at 1.84 and 1.97 Å (104° apart), 1 Lu at 2.26 Å and 2 Ba at 2.98 and 3.28 Å", "O3, O4, O5 and O7": "2 Co at 1.84 to 1.98 Å (106 to 109° apart), 1 Lu at 2.19 to 2.26 Å and 2 Ba (1 at 2.82 to 2.90 and 1 at 3.41 to 3.43 Å)", "O6": "2 Co at 1.95 and 1.96 Å (103° apart), 1 Lu at 2.20 Å and 1 Ba at 2.77 Å"}, "shortest_distances_of_other_pairs_Å": {"Co–Co": 3.01, "Lu–Co": 3.6, "Ba–Co": 3.61, "Ba–Lu": 3.75}, "lowest_mixture_of_other_formulas": [{"formula": "Ba5Lu8Co4O21", "space_group": "I4/m", "share_of_atoms": 0.365, "formation_energy_eV_per_atom": -3.124, "structure_is_by_analogy": true}, {"formula": "CoO", "space_group": "P6_3mc", "share_of_atoms": 0.317, "formation_energy_eV_per_atom": -1.233, "structure_is_from": "the Materials Project"}, {"formula": "Co3O4", "space_group": "Fd-3m", "share_of_atoms": 0.202, "formation_energy_eV_per_atom": -1.309, "structure_is_from": "the Materials Project"}, {"formula": "Ba6Co5O13", "space_group": "C2", "share_of_atoms": 0.115, "formation_energy_eV_per_atom": -2.142, "structure_is_from": "our own calculations"}], "energy_above_that_mixture_meV_per_atom": -2}, "structure": {"cell": {"a": 10.923, "b": 6.227, "c": 10.219}, "sites": [["Ba", "4a", 0.1657, 0.005, 0], ["Lu", "4a", 0.1725, 0.9959, 0.3751], ["Co", "4a", -0.0013, 0.5027, 0.9366], ["Co", "4a", 0.0824, 0.2366, 0.6817], ["Co", "4a", 0.0876, 0.7538, 0.6853], ["Co", "4a", 0.1715, 0.5016, 0.1854], ["O", "4a", 0.0017, 0.4892, 0.7422], ["O", "4a", 0.0092, 0.9934, 0.2393], ["O", "4a", 0.0664, 0.2198, 0.4979], ["O", "4a", 0.1069, 0.7261, 0.4967], ["O", "4a", 0.1648, 0.4572, 0.9976], ["O", "4a", 0.2425, 0.7779, 0.7817], ["O", "4a", 0.2455, 0.2788, 0.7209]], "relaxed_in": "r²SCAN+U (U = 2.3 eV on Co)", "before_relaxation": {"source": "a calculated one from the Materials Project", "space_group": "Pna2_1", "cell": {"a": 10.996, "b": 6.31, "c": 10.284}, "sites": [["Ba", "4a", 0.1638, 0.0066, 0], ["Lu", "4a", 0.1699, 0.9972, 0.3751], ["Co", "4a", 0.0007, 0.4995, 0.9416], ["Co", "4a", 0.083, 0.2423, 0.6824], ["Co", "4a", 0.0891, 0.7547, 0.6871], ["Co", "4a", 0.1727, 0.5015, 0.1852], ["O", "4a", 0.0011, 0.493, 0.7459], ["O", "4a", 0.0064, 0.9899, 0.2432], ["O", "4a", 0.0658, 0.2237, 0.4995], ["O", "4a", 0.1004, 0.7362, 0.4972], ["O", "4a", 0.1687, 0.4543, 0.9979], ["O", "4a", 0.2444, 0.7752, 0.7812], ["O", "4a", 0.2473, 0.2812, 0.7235]]}}, "notes_on_the_results": {"notes": ["Through its 12 O, Ba shares faces with 4 Lu, edges with 12 Co, and corners with 12 Ba. Through its 6 O, Lu shares faces with 4 Ba, and corners with 12 Co. Through its 4 O, each Co shares edges with 3 Ba, and corners with 3 Lu and 6 Co (Co–O–Co 103 to 112°).", "The CoO in the mixture lies 4 meV per atom below its usual form, which is in space group Fm-3m (COD 1533087).", "Another structure of this formula, one from the Materials Project in space group Cc, lies 2 meV per atom above the crystal, which counts as a tie, and has nearly the same volume.", "Occupations of the d shells' natural orbitals, out of 1 for each spin, with U = 2.3 eV on Co: Co1, majority 1.00 × 2, 0.99 × 3 and minority 0.98 × 2, 0.13, 0.12, 0.10; Co2, majority 1.00 × 2, 0.99 × 3 and minority 0.99, 0.37, 0.26, 0.23, 0.20; Co3, majority 1.00, 0.99 × 3, 0.98 and minority 0.99 × 2, 0.13, 0.12, 0.10; Co4, majority 1.00, 0.99 × 3, 0.98 and minority 0.99 × 2, 0.12 × 2, 0.10.", "The electrons with a U may settle in several states, and this is the lowest that a search found in this cell.", "The band gap is indirect, from the zone-boundary point k = (0, 0.5, 0.5) to a point near k = (0, 0.21, 0). Both edges of the gap belong to the minority spin. The least direct gap within one spin lies at a point near k = (0, 0.21, 0). Here k is in the reciprocal axes of the conventional cell."]}, "run_times": {"relaxation_and_ground_state": ["The learned potential PET-OMat, first guess at the structure, which DFT may not use (52 atoms): 10 s on 4 vCPUs (Intel Xeon).", "r²SCAN+U single point, 100 runs (spin-polarised): from 15 s (52 atoms, 12 k-points, light settings) to 2.4 min (52 atoms, 60 k-points) on 16 vCPUs, summing to 79 min.", "r²SCAN+U single point (52 atoms, 16 k-points, light settings): 65 s on 4 vCPUs (Intel Xeon).", "r²SCAN+U search for the lowest filling of the orbitals (52 atoms, 4 k-points, spin-polarised, light settings): 13 min on 16 vCPUs (Intel Xeon).", "r²SCAN+U search for the lowest filling of the orbitals (52 atoms, 4 k-points, spin-polarised, light settings): 3.2 min on 4 vCPUs (Intel Xeon).", "r²SCAN+U relaxation, 3 runs (52 atoms, spin-polarised): from 86 s (16 k-points, 10 steps) to 1.7 min (45 k-points, 7 steps) on 16 vCPUs (AMD EPYC), summing to 4.7 min.", "r²SCAN+U single point with band energies, 2 runs (52 atoms, 60 k-points, spin-polarised): 2.6 min (bands at 70 k-points) and 7.6 min (bands at 33 k-points) on 16 vCPUs.", "Together these used 29 vCPU-hours."]}}